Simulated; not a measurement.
{"formula": "AlSbO4", "space_group": "I4_1md", "property": "elastic stiffness", "method": {"name": "r²SCAN, from the stresses under strains of about 1% with the atoms relaxed, at 0 K", "program": "dft", "known_error": "In our tests of r²SCAN on semiconductors and insulators without moments, the bulk modulus was typically 6% from the measured one (167 crystals), and the shear modulus 4%, mostly too high (57)."}, "notes": ["The constants are the independent ones, in Voigt's notation, with x along a and y in the plane of a and b.", "The first three moduli are a polycrystal's, as Hill's means of Reuss's and Voigt's bounds, and they give the sound speeds and the Debye temperature. The hydrostatic bulk modulus is a single crystal's, in the limit of zero pressure. The minimum conductivity is Cahill's estimate of what vibrations alone would carry in the same solid fully disordered, at high temperature, and isn't the crystal's.", "An elastically stable crystal can still have unstable vibrations.", "The values leave out spin–orbit coupling.", "The remaining notes are on the crystal's structure and ground state.", "The gap in r²SCAN is typically 20 to 30% too narrow, by our tests."], "values": {"bulk_modulus_GPa": 222, "shear_modulus_GPa": 131, "young_modulus_GPa": 328, "poisson_ratio": 0.25, "elastically_stable": true, "elastic_constants_GPa": {"C11": 463, "C12": 18.0, "C13": 143, "C33": 491, "C44": 139, "C66": 62.8}, "density_g_per_cm3": 5.76, "hydrostatic_bulk_modulus_GPa": 219, "bulk_modulus_bounds_GPa": [219, 225], "shear_modulus_bounds_GPa": [120, 142], "universal_anisotropy_index": 0.96, "bulk_over_shear_modulus": 1.7, "young_moduli_along_x_y_z_GPa": [419, 419, 406], "linear_compressibilities_along_x_y_z_per_TPa": [1.78, 1.78, 1.0], "longitudinal_sound_speed_km_per_s": 8.3, "transverse_sound_speed_km_per_s": 4.77, "mean_sound_speed_km_per_s": 5.29, "debye_temperature_K": 727, "minimum_lattice_thermal_conductivity_W_per_m_K": 2.1}, "structure": {"cell": {"a": 6.418, "c": 5.952}, "sites": [["Al", "4a", 0, 0, 0], ["Sb", "4a", 0, 0, 0.4858], ["O", "8b", 0, 0.1903, 0.75], ["O", "8b", 0, 0.1986, 0.2375]], "relaxed_in": "r²SCAN", "starting_structure": "a calculated one from the Open Quantum Materials Database"}, "ground_state": {"method": "r²SCAN", "program": "dft", "energy_above_hull_meV_per_atom": 0, "magnetic_order": "none"}, "run_times": {"this_property": ["r²SCAN relaxation in a fixed cell for the elastic constants, 4 runs (12 atoms, 192 k-points): from 12 s to 16 s (both of those: 5 steps) on 16 vCPUs (AMD EPYC), summing to 54 s.", "r²SCAN relaxation in a fixed cell for the elastic constants (12 atoms, 192 k-points, 4 steps): 22 s on 4 vCPUs (AMD EPYC).", "Together these used 16 vCPU-minutes."]}}